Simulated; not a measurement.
{"formula": "RbSr2Nb3O10", "space_group": "P4/mmm", "property": "Bader charges", "method": {"name": "r²SCAN, with Bader's analysis of the density", "program": "our DFT code", "known_error": "In our tests on over 100 crystals, our DFT code's and VASP's mean charges of an element differed by 0.01 e in the median, and by about 0.3 e at most, in perchlorates, where our DFT code's match a calculation with all the electrons."}, "notes": ["Sites are numbered by element in the order of the structure's list, and are given only where an element's atoms differ by 0.05 e or more.", "A Bader charge is not an oxidation state: in a salt it's usually smaller, and in an alloy it also counts how the atoms share the space.", "Our own script averages the atoms' charges, and gives any maximum of the density on a bond between two like atoms of a non-metal or metalloid to those atoms.", "The remaining notes are on the crystal's structure and ground state.", "The gap in r²SCAN is typically 20 to 30% too narrow, by our tests."], "structure": {"cell": {"a": 3.933, "c": 15.24}, "sites": [["Rb", "1a", 0, 0, 0], ["Sr", "2g", 0, 0, 0.3542], ["Nb", "1d", 0.5, 0.5, 0.5], ["Nb", "2h", 0.5, 0.5, 0.2134], ["O", "2e", 0, 0.5, 0.5], ["O", "2h", 0.5, 0.5, 0.0979], ["O", "2h", 0.5, 0.5, 0.372], ["O", "4i", 0, 0.5, 0.2406]], "relaxed_in": "r²SCAN", "starting_structure": "a measured one from the Crystallography Open Database"}, "values": {"mean_charges_e": {"Rb": 0.9, "Sr": 1.64, "Nb": 2.84, "O": -1.27}, "charges_of_unlike_sites_e": {"Nb1": 2.88, "Nb2": 2.82, "O1": -1.32, "O2": -1.1, "O3": -1.34, "O4": -1.3}, "mean_basin_volumes_Å3": {"Rb": 28.3, "Sr": 15.8, "Nb": 9.2, "O": 14.8}}, "ground_state": {"method": "r²SCAN", "program": "our DFT code", "energy_above_hull_meV_per_atom": 0, "magnetic_order": "none"}, "run_times": {"this_property": ["Our DFT code, r²SCAN single point with Bader charges (16 atoms, 196 k-points): 9 s on 4 vCPUs (AMD EPYC)."]}}